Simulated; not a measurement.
{"formula": "Tl2GeS3", "space_group": "P-1", "property": "infrared spectrum", "method": {"name": "r²SCAN+rVV10, from the harmonic vibrations at Γ and the Born charges, with the response to a field in r²SCAN", "program": "dft", "known_error": "In our tests of r²SCAN on 200 measured infrared and Raman lines of 41 crystals, half of the frequencies were within 1.6% and nine in ten within 7%, soft ones worst, but no intensity was compared with a measurement."}, "notes": ["By symmetry, the optical modes are 18Ag, seen in Raman spectra alone; and 15Au, seen in infrared spectra alone.", "Only a few kinds of bond are examined in naming a mode's motion, so it may also stretch others.", "The lines are at their harmonic, transverse frequencies. Stability away from Γ wasn't calculated. Intensities are areas, averaged over directions and for a mole of the formula as it's written. A relative one has the largest as 100, and is null where symmetry forbids the line. Only the main shares of the kinetic energy are given.", "The values leave out spin–orbit coupling.", "The remaining notes are on the crystal's structure and ground state.", "The gap in r²SCAN+rVV10 is typically 20 to 30% too narrow, by our tests."], "caution": "Some of these results are doubtful; see the notes after them.", "values": {"infrared_active_lines": 15, "strongest_line_cm-1": 417, "its_intensity_km_per_mol": 331, "total_intensity_km_per_mol": 1918, "highest_polar_longitudinal_frequency_cm-1": 438, "lines": [{"frequency_cm-1": 31, "symmetry": "Ag", "relative_intensity": null, "raman_active": true, "kinetic_energy": "Tl 94%"}, {"frequency_cm-1": 33, "symmetry": "Ag", "relative_intensity": null, "raman_active": true, "kinetic_energy": "Tl 99%"}, {"frequency_cm-1": 34, "symmetry": "Au", "relative_intensity": 0, "raman_active": false, "kinetic_energy": "Tl 96%"}, {"frequency_cm-1": 38, "symmetry": "Ag", "relative_intensity": null, "raman_active": true, "kinetic_energy": "Tl 91%"}, {"frequency_cm-1": 38, "symmetry": "Au", "relative_intensity": 8, "raman_active": false, "kinetic_energy": "Tl 82%"}, {"frequency_cm-1": 40, "symmetry": "Ag", "relative_intensity": null, "raman_active": true, "kinetic_energy": "Tl 98%"}, {"frequency_cm-1": 44, "symmetry": "Au", "relative_intensity": 2, "raman_active": false, "kinetic_energy": "Tl 93%"}, {"frequency_cm-1": 45, "symmetry": "Ag", "relative_intensity": null, "raman_active": true, "kinetic_energy": "Tl 97%"}, {"frequency_cm-1": 50, "symmetry": "Ag", "relative_intensity": null, "raman_active": true, "kinetic_energy": "Tl 93%"}, {"frequency_cm-1": 54, "symmetry": "Au", "relative_intensity": 35, "raman_active": false, "kinetic_energy": "S 41%, Ge 30%, Tl 29%", "motion": "shifts Ge₂S₆ groups"}, {"frequency_cm-1": 67, "symmetry": "Ag", "relative_intensity": null, "raman_active": true, "kinetic_energy": "S 79%, Ge 16%", "motion": "turns Ge₂S₆ groups"}, {"frequency_cm-1": 68, "symmetry": "Au", "relative_intensity": 26, "raman_active": false, "kinetic_energy": "S 39%, Tl 36%, Ge 25%", "motion": "shifts Ge₂S₆ groups"}, {"frequency_cm-1": 81, "symmetry": "Au", "relative_intensity": 34, "raman_active": false, "kinetic_energy": "Tl 43%, S 31%, Ge 26%"}, {"frequency_cm-1": 91, "symmetry": "Ag", "relative_intensity": null, "raman_active": true, "kinetic_energy": "S 72%, Ge 18%", "motion": "turns Ge₂S₆ groups"}, {"frequency_cm-1": 97, "symmetry": "Ag", "relative_intensity": null, "raman_active": true, "kinetic_energy": "S 54%, Ge 40%", "motion": "turns Ge₂S₆ groups"}, {"frequency_cm-1": 105, "symmetry": "Au", "relative_intensity": 4, "raman_active": false, "kinetic_energy": "S 91%", "motion": "bends Ge₂S₆ groups"}, {"frequency_cm-1": 113, "symmetry": "Au", "relative_intensity": 14, "raman_active": false, "kinetic_energy": "S 94%", "motion": "bends Ge₂S₆ groups"}, {"frequency_cm-1": 143, "symmetry": "Ag", "relative_intensity": null, "raman_active": true, "kinetic_energy": "S 96%", "motion": "bends Ge₂S₆ groups"}, {"frequency_cm-1": 151, "symmetry": "Ag", "relative_intensity": null, "raman_active": true, "kinetic_energy": "S 80%, Ge 18%", "motion": "bends Ge₂S₆ groups"}, {"frequency_cm-1": 154, "symmetry": "Au", "relative_intensity": 46, "raman_active": false, "kinetic_energy": "S 85%", "motion": "bends Ge₂S₆ groups"}, {"frequency_cm-1": 160, "symmetry": "Ag", "relative_intensity": null, "raman_active": true, "kinetic_energy": "S 59%, Ge 40%", "motion": "bends Ge₂S₆ groups"}, {"frequency_cm-1": 167, "symmetry": "Ag", "relative_intensity": null, "raman_active": true, "kinetic_energy": "S 67%, Ge 30%", "motion": "bends Ge₂S₆ groups"}, {"frequency_cm-1": 181, "symmetry": "Au", "relative_intensity": 94, "raman_active": false, "kinetic_energy": "S 81%, Ge 18%", "motion": "bends Ge₂S₆ groups"}, {"frequency_cm-1": 198, "symmetry": "Au", "relative_intensity": 37, "raman_active": false, "kinetic_energy": "S 81%, Ge 18%", "motion": "bends Ge₂S₆ groups"}, {"frequency_cm-1": 214, "symmetry": "Ag", "relative_intensity": null, "raman_active": true, "kinetic_energy": "S 58%, Ge 41%", "motion": "bends Ge₂S₆ groups"}, {"frequency_cm-1": 299, "symmetry": "Ag", "relative_intensity": null, "raman_active": true, "kinetic_energy": "S 81%, Ge 19%", "motion": "stretches Ge–S antisymmetrically"}, {"frequency_cm-1": 321, "symmetry": "Au", "relative_intensity": 76, "raman_active": false, "kinetic_energy": "S 78%, Ge 21%", "motion": "stretches Ge–S"}, {"frequency_cm-1": 367, "symmetry": "Au", "relative_intensity": 38, "raman_active": false, "kinetic_energy": "S 63%, Ge 37%", "motion": "stretches Ge–S"}, {"frequency_cm-1": 370, "symmetry": "Ag", "relative_intensity": null, "raman_active": true, "kinetic_energy": "S 100%", "motion": "stretches Ge–S symmetrically"}, {"frequency_cm-1": 382, "symmetry": "Au", "relative_intensity": 66, "raman_active": false, "kinetic_energy": "S 85%", "motion": "stretches Ge–S symmetrically"}, {"frequency_cm-1": 408, "symmetry": "Ag", "relative_intensity": null, "raman_active": true, "kinetic_energy": "S 67%, Ge 33%", "motion": "stretches Ge–S"}, {"frequency_cm-1": 417, "symmetry": "Au", "relative_intensity": 100, "raman_active": false, "kinetic_energy": "S 63%, Ge 37%", "motion": "stretches Ge–S antisymmetrically"}, {"frequency_cm-1": 419, "symmetry": "Ag", "relative_intensity": null, "raman_active": true, "kinetic_energy": "S 65%, Ge 35%", "motion": "stretches Ge–S"}]}, "structure": {"cell": {"a": 6.699, "b": 6.655, "c": 8.385, "alpha": 90.83, "beta": 68.78, "gamma": 67.44}, "sites": [["Tl", "2i", 0.1131, 0.059, 0.1714], ["Tl", "2i", 0.2548, 0.3127, 0.6126], ["Ge", "2i", 0.4307, 0.4527, 0.1862], ["S", "2i", 0.2375, 0.5284, 0.0046], ["S", "2i", 0.2454, 0.7114, 0.4142], ["S", "2i", 0.4907, 0.8842, 0.7663]], "relaxed_in": "r²SCAN+rVV10", "starting_structure": "a calculated one from the Materials Project"}, "ground_state": {"method": "r²SCAN+rVV10", "program": "dft", "energy_above_hull_meV_per_atom": 0, "magnetic_order": "none"}, "notes_on_the_results": {"notes": ["The second strongest line, at 181 cm⁻¹, is 94% as strong as the strongest, so a small error could make them change places.", "The Born charges, as means over directions and each element's atoms, are 2.03 for Tl, 2.69 for Ge and −2.25 for S. A line's dipole needn't follow from the mean Born charges, since their principal values run from 1.48 to 2.59 for Tl, from 1.49 to 3.71 for Ge and from −2.90 to −1.28 for S.", "The remaining notes are on the crystal's structure and ground state.", "Learned potentials relaxed some other structures of this formula and put them higher, and DFT didn't calculate them, so one may still be lower."]}, "run_times": {"this_property": ["r²SCAN+rVV10 finite-difference Γ-point phonons with their ground state (12 atoms, 48 k-points): 5.8 min on 16 vCPUs (AMD EPYC).", "r²SCAN DFPT permittivity and Born charges with their ground state (12 atoms, 48 k-points, further k-points of its own for the field's response): 64 s on 16 vCPUs (Intel Xeon 6975P-C).", "Together these used 1.8 vCPU-hours."]}}